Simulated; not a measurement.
{"formula": "Ca2FeAlO5", "space_group": "Pnma", "property": "relaxed structure and formation energy", "method": {"name": "r²SCAN+U (U = 2.5 eV on Fe)", "program": "dft", "known_error": "On oxides and halides with a U in our tests, it missed measured formation enthalpies by 0.03 eV per atom and volumes by 1% on average. Its competing phases and elements may have used any of our builds. Put on one zero, their energies agreed within 0.13 meV per atom in nine of ten, but about one magnetic run in fifty ended in another state."}, "notes": ["A learned potential took the relaxation's first steps, and DFT finished it. No distortion of lower symmetry was looked for, except any that an order of spins or orbitals brings, so the crystal may be unstable against one.", "The hull is built from a list of measured and predicted phases of these elements, in the same method. Most of those were relaxed by a learned potential and then loosely by DFT, which in a few left the potential's cell as it was.", "The energies of the metals with a U, and of O₂, F₂ and Cl₂, each have a shift that is fitted to measured formation enthalpies.", "A label such as O1 counts that element's sites, in the structure's order.", "The formation energy is relative to fcc Ca, Fe's fitted energy, fcc Al and O₂'s fitted energy.", "In our tests on oxides, the gap in r²SCAN with a U missed measured ones by 0.5 eV on average, and was about as often too wide as too narrow.", "r²SCAN+U can choose the wrong magnetic order, or give one to a crystal that really has none."], "values": {"formation_energy_eV_per_atom": -2.91, "energy_above_hull_meV_per_atom": 12, "band_gap_eV": 2.51, "gap_is_direct": false, "least_direct_gap_eV": 2.59, "density_g_per_cm3": 3.85, "volume_Å3_per_atom": 11.64, "magnetic_order": "antiferromagnetic", "kind_of_order_is_decided_in_this_method": true, "net_moment_μB_per_formula_unit": 0.0, "dimensions_of_bonding": 3, "is_polar": false, "nearest_neighbours_Å": {"Fe–O": 1.86, "Al–O": 1.87, "Ca–O": 2.32}, "neighbours": {"Ca": "8 O at 2.32 to 2.75 Å [1 more O at 3.07 Å]", "Fe": "4 O (2 at 1.86 and 2 at 1.91 Å) [FeO₄, with angles of 103, 105 and 136°]", "Al": "6 O (4 at 1.87 and 2 at 2.04 Å) [AlO₆ octahedron]", "O1": "2 Fe at 1.91 Å (119° apart) and 2 Ca at 2.32 Å", "O2": "1 Fe at 1.86 Å, 1 Al at 2.04 Å (Fe–O–Al 151°) and 3 Ca (1 at 2.36, 1 at 2.57 and 1 at 2.75 Å)", "O3": "2 Al at 1.87 Å (172° apart) and 4 Ca at 2.40 to 2.50 Å"}, "shortest_distances_of_other_pairs_Å": {"Ca–Al": 3.01, "Ca–Ca": 3.15, "Ca–Fe": 3.23, "Fe–Fe": 3.29, "Al–Al": 3.74, "Fe–Al": 3.77}, "lowest_mixture_of_other_formulas": [{"formula": "Ca2Al2O5", "space_group": "Ima2", "share_of_atoms": 0.5, "formation_energy_eV_per_atom": -3.39, "structure_is_from": "the Materials Project"}, {"formula": "Ca2Fe2O5", "space_group": "Pnma", "share_of_atoms": 0.5, "formation_energy_eV_per_atom": -2.452, "structure_is_from": "the Materials Project"}], "energy_above_that_mixture_meV_per_atom": 11}, "measured": ["Measured on Ca4Al2Fe2O10 (Ima2): density 3.77 g/cm³.", "Measured on Ca4Al2Fe2O10 (Ima2): density 3.77 g/cm³ (printed as relative density).", "Measured on Ca4Al2Fe2O10 (Ima2): formation enthalpy -5080 kJ/mol, or -2.925 eV/atom (298 K).", "Measured on Ca4Al2Fe2O10 (Ima2): formation enthalpy -5070 kJ/mol (298 K).", "Measured on Ca4Al2Fe2O10 (Ima2): formation enthalpy -5090.3 kJ/mol, or -2.931 eV/atom (293 K)."], "structure": {"cell": {"a": 5.231, "b": 14.987, "c": 5.344}, "sites": [["Ca", "8d", 0.0065, 0.1047, 0.4811], ["Fe", "4c", 0.057, 0.25, 0.937], ["Al", "4a", 0, 0, 0], ["O", "4c", 0.42, 0.25, 0.8937], ["O", "8d", 0.0109, 0.6347, 0.9512], ["O", "8d", 0.2496, 0.5089, 0.2505]], "relaxed_in": "r²SCAN+U (U = 2.5 eV on Fe)", "before_relaxation": {"source": "a calculated one from the Materials Project", "space_group": "Pnma", "cell": {"a": 5.31, "b": 15.043, "c": 5.448}, "sites": [["Ca", "8d", 0.0086, 0.1053, 0.4809], ["Fe", "4c", 0.0516, 0.25, 0.9392], ["Al", "4a", 0, 0, 0], ["O", "4c", 0.4184, 0.25, 0.892], ["O", "8d", 0.0148, 0.635, 0.9421], ["O", "8d", 0.2482, 0.5114, 0.2519]]}}, "notes_on_the_results": {"notes": ["Through its 8 O, Ca shares faces with 3 Ca and 3 Al, edges with 1 Fe and 1 Al, and corners with 9 Ca and 3 Fe. Through its 4 O, Fe shares edges with 2 Ca, and corners with 6 Ca, 2 Fe (Fe–O–Fe 119°) and 2 Al. Through its 6 O, Al shares faces with 6 Ca, edges with 2 Ca, and corners with 2 Fe and 4 Al (Al–O–Al 172°).", "The crystal lies 12 meV per atom above another structure of this formula, one from the Materials Project in space group Ima2. That structure has a formation energy of −2.922 eV per atom and 12.1 Å³ per atom, and is listed with 18 atoms in its primitive cell. On its own mesh of k-points, that structure's gap is 2.4 eV in r²SCAN+U (a full calculation may find another magnetic order, and a gap that differs by about 1 eV).", "Occupations of the d shells' natural orbitals, out of 1 for each spin, with U = 2.5 eV on Fe: Fe, majority 1.00 × 2, 0.99 × 2, 0.98 and minority 0.26, 0.21, 0.18, 0.15, 0.12.", "The band gap is indirect, from Γ to the zone-boundary point k = (0.5, 0, 0.5). The least direct gap lies at Γ. Here k is in the reciprocal axes of the conventional cell."]}, "run_times": {"relaxation_and_ground_state": ["The learned potential PET-OMat, first guess at the structure, which DFT may not use (36 atoms): 12 s on 4 vCPUs (AMD EPYC).", "r²SCAN+U single point, 22 runs (spin-polarised): from 8 s (36 atoms, 36 k-points, light settings) to 45 s (36 atoms, 100 k-points) on 16 vCPUs, summing to 7.5 min.", "r²SCAN+U single point (36 atoms, 36 k-points, light settings): 47 s on 4 vCPUs (Intel Xeon).", "r²SCAN+U relaxation, 2 runs (36 atoms, 36 k-points, spin-polarised, 5 steps): 20 to 48 s each on 16 vCPUs.", "r²SCAN+U single point with band energies, 2 runs (36 atoms, 100 k-points, spin-polarised): 42 s (bands at 20 k-points) and 43 s (bands at 65 k-points) on 16 vCPUs (AMD EPYC).", "Together these used 2.8 vCPU-hours."]}}